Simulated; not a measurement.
{"property": "hyperfine couplings of a paramagnetic defect, as ESR and ENDOR would see them", "host": "bixbyite Y₂O₃", "formula": "Y2O3", "defect": "Ca on a site of Y next to Ge on a site of Y", "symbol": "Ca_Y–Ge_Y", "charge": -1, "spin_S": "1/2", "lies_on": "site 1 of Y's 2 kinds (6 O at a mean 2.28 Å in the crystal) and site 2 of Y's 2 kinds (6 O at a mean 2.28 Å in the crystal)", "method": "Every coupling is calculated by DFT, and not measured, in the plane-wave PAW program VASP 6.6.1 (a patched build), with the tensors as in Szász, Hornos, Marsman and Gali (Phys. Rev. B 88, 075202). Each is under its method's name: the screened hybrid HSE06; DD-PBE0, an unscreened hybrid with a share of 1/ε∞ = 0.267 of exact exchange (with ε∞ from r²SCAN in our DFT code); the meta-GGA r²SCAN; or the GGA PBEsol. With less exact exchange a trapped carrier tends to spread further. The cell has 160 sites, on r²SCAN's lattice from our DFT code, with the Γ point alone, a cutoff of 400 eV and the PAW files Ca_sv_GW, Ge_d_GW, O and Y_sv. The starting structure and the spin came from an earlier search over sites, shapes and spins, in r²SCAN and HSE06 in our DFT code. HSE06 relaxed it at that spin, aiming at forces under 0.05 eV/Å. Each method was then made self-consistent at that one structure and spin, from HSE06's orbitals. The contact term includes VASP's perturbative term for the core's polarisation at O, which VASP finds with a GGA's potential in every method. It leaves out the frozen core's polarisation at Ca, Ge and Y. The calculation is scalar-relativistic, with no spin–orbit coupling, and so has no g shift and no orbital term. It has no vibrations either. Nuclear spins, moments and abundances are from EasySpin's table, after Stone (IAEA INDC(NDS)-0658 and 0650).", "lab_check": "For nuclei other than transition-metal guests' own, the method passed its check against 73 measured couplings of 45 centres: HSE06's median error in a coupling's size was 7%, with 65 within 30%. DD-PBE0's was 7%, r²SCAN's 10% and PBEsol's 19%. HSE06's median error in 16 measured quadrupole couplings' sizes was 8%, and 58 of 71 centres had the point group of their source's model. Signs weren't checked, and many of the measured values were read from abstracts or from others' tables. Another 8 measured centres have no finished calculation.", "known_error": "In tests in HSE06 on a few centres, the largest coupling of the atom with the most spin changed by up to 7% in a cell twice as large (5 centres, in SiC, AlN, Si₃N₄ and HfO₂), by up to 3% with a higher cutoff and finer grids (9 centres), and by under 1% when relaxed further (10). In the first two of those tests, weaker couplings changed by up to 11% and 6%. All of those were at the Γ point. For five more centres in smaller cells of InGaZnO₄, In₂O₃ and ZnO, three of them at a mean-value point, the higher cutoff and finer grids changed none by over 4%. In narrower gaps the spin reaches further, and the errors are larger: for Se⁺ in Si, in PBEsol, 512 sites on a mesh changed the nearest Si's coupling by about 20%, and a weaker one by over a factor of two. Each PAW file was tested on a few small radicals or free ions, against all-electron X2C in PySCF in the same functional, with the coupling's operator by our own code. Each isotope below has VASP's error in a for the worst test with s-like spin, and for the worst with pure p or d spin, whose a comes from polarisation alone, where there was such a test. Those errors are percentages of the all-electron HSE06 value, and a positive one lies on the side away from zero. With p or d spin, much of r²SCAN's and PBEsol's difference from HSE06 in a is this error in the core's treatment, so b and the atoms' spins compare the functionals more fairly. The field gradients weren't tested in that way. Quadrupole couplings of B, Zn, Ga, Ge and In may be somewhat off. Searching 61 defects again, with three times the random moves, found a lower state at 7 of their 183 stable charges (4%).", "definitions": "Couplings are for H = S·A·I, with the state's whole spin S, and include the sign of the isotope's magnetic moment. The isotropic part a is the contact term. The axial part b is half of the dipolar principal value of largest size, so an axial tensor has a + 2b along its axis and a − b across it. At g = 2, 28.0 MHz splits a line by 1 mT. Vzz is the electric field gradient's principal value of largest size, and η is |Vxx − Vyy|/|Vzz|. In the methods other than HSE06, b and Vzz are from the principal values whose axes lie nearest to HSE06's. An atom's spin is the net spin, in electrons, of all the space that is nearer to it than to any other atom, so a vacancy's is shared among its neighbours. The parts by angular momentum are those within its PAW sphere, which misses much of a diffuse orbital and can take in some of a neighbour's. Places are in Å from the defect's middle. They and the axes are in the Cartesian frame of the primitive cell below. A small v is a vacancy.", "notes": ["In the search this charge was never the lowest, at any Fermi level in the gap, so it would be seen only out of equilibrium, as after light or irradiation."], "structure_in_HSE06": {"in_words": "One Ca lies on a 6-fold site of Y, with 6 O at 2.34 to 2.49 Å. One Ge lies 0.39 Å from a 6-fold site of Y, with 3 O at 1.84 to 1.92 Å. Those two atoms are 3.31 Å apart.", "atoms_as_element_x_y_z_spin": ["Ca 1.14 1.20 -0.04 0.00", "Ge -1.14 -1.20 0.04 0.47", "O -0.07 -0.56 -1.32 0.09", "O -0.34 -2.67 0.85 0.08", "O -0.37 -0.05 1.38 0.10", "O 2.24 2.71 1.37 0.00", "O -0.40 2.57 -1.15 0.00", "O 2.54 2.27 -1.58 0.00", "O 2.66 -0.24 1.06 0.00", "O -2.65 -2.75 -1.10 0.12", "O -3.38 -0.14 1.49 0.06", "O -2.95 0.30 -1.69 0.03"]}, "spin_on_all_atoms_by_element": {"HSE06": {"Ca": 0.0, "Ge": 0.47, "O": 0.51, "Y": 0.02}, "DD-PBE0": {"Ca": 0.0, "Ge": 0.47, "O": 0.51, "Y": 0.02}, "r²SCAN": {"Ca": 0.0, "Ge": 0.45, "O": 0.52, "Y": 0.03}, "PBEsol": {"Ca": 0.01, "Ge": 0.41, "O": 0.54, "Y": 0.04}}, "isotopes": {"⁷³Ge": {"I": "9/2", "γ/2π_MHz/T": -1.49, "Q_barn": -0.19, "natural_abundance_percent": 7.73, "tests_on_radicals": {"with s-like spin": {"all_electron_a_in_HSE06_MHz": -209, "VASP's_error_percent": {"HSE06": -3, "r²SCAN": -4, "PBEsol": 0}}, "with pure p spin": {"all_electron_a_in_HSE06_MHz": -60.2, "VASP's_error_percent": {"HSE06": -12, "r²SCAN": -18, "PBEsol": 1}}, "VASP's_error_in_b_in_HSE06_percent": -1}}, "⁴³Ca": {"I": "7/2", "γ/2π_MHz/T": -2.869, "Q_barn": -0.0408, "natural_abundance_percent": 0.135, "tests_on_radicals": {"with s-like spin": {"all_electron_a_in_HSE06_MHz": -299, "VASP's_error_percent": {"HSE06": 2, "r²SCAN": 3, "PBEsol": 3}}, "VASP's_error_in_b_in_HSE06_percent": -3}}, "¹⁷O": {"I": "5/2", "γ/2π_MHz/T": -5.774, "Q_barn": -0.0256, "natural_abundance_percent": 0.038, "tests_on_radicals": {"with s-like spin": {"all_electron_a_in_HSE06_MHz": -275, "VASP's_error_percent": {"HSE06": 3, "r²SCAN": 15, "PBEsol": 6}}, "with pure p spin": {"all_electron_a_in_HSE06_MHz": -58.8, "VASP's_error_percent": {"HSE06": 5, "r²SCAN": 69, "PBEsol": 19}}, "VASP's_error_in_b_in_HSE06_percent": 2}}, "⁸⁹Y": {"I": "1/2", "γ/2π_MHz/T": -2.095, "natural_abundance_percent": 100.0, "tests_on_radicals": {"with pure d spin": "none", "with s-like spin": {"all_electron_a_in_HSE06_MHz": -782, "VASP's_error_percent": {"HSE06": 3, "r²SCAN": 4, "PBEsol": 3}}, "VASP's_error_in_b_in_HSE06_percent": 8}}}, "about_the_shells": "No symmetry was imposed on the runs. The approximate point group has those of the crystal's operations that keep the nearby atoms within 0.07 Å (0.2 Å in a flexible network, if its bonds match), and the main spins and their couplings within 15%, in HSE06 or on a mesh if one was run. Spins and tensors are averaged over it, since the supercell and its k-point often have less symmetry than the defect. Where they split like nuclei by more than that, the group found is too low. A shell is the nuclei of one element that lie about as far from the defect's middle and whose principal values match within about 5% of the largest, by symmetry or by chance. Its values are their mean, and its place, neighbours and axis are those of one of them. Only the defect's own atoms, those with the most spin and the most strongly coupled are given, and none that lies nearly as close to the defect's image in the next cell. The values are for one frozen structure, whose spin can be gathered on fewer atoms than ESR finds. A real centre that hops or tunnels between like distortions shows their average, and one on another of the host's sites may differ.", "approximate_point_group": "C1", "shells": [{"nucleus": "⁷³Ge", "count": 1, "role": "the defect's own and the one with the most spin in HSE06", "place_Å": "-1.14 -1.20 0.04", "neighbours": "3 O at 1.84 to 1.92 Å", "spin_on_each_atom": {"HSE06": 0.466, "DD-PBE0": 0.467, "r²SCAN": 0.454, "PBEsol": 0.412}, "spin_in_its_sphere_in_HSE06": {"s": 0.258, "p": 0.125}, "isotropic_a_MHz": {"HSE06": -925, "DD-PBE0": -934, "r²SCAN": -891, "PBEsol": -836}, "axial_b_MHz": {"HSE06": -14.9, "DD-PBE0": -15.1, "r²SCAN": -14.4, "PBEsol": -12.0}, "principal_values_in_HSE06_MHz": [-955, -911, -910], "axis_of_b_in_HSE06": "1.00 -0.09 0.03", "quadrupole_coupling_eQVzz/h_MHz": {"HSE06": -28.1, "DD-PBE0": -28.3, "r²SCAN": -27.4, "PBEsol": -23.8}, "η_in_HSE06": 0.56}, {"nucleus": "⁴³Ca", "count": 1, "role": "the defect's own", "place_Å": "1.14 1.20 -0.04", "from_the_nearest_atom_with_the_most_spin_Å": 3.31, "neighbours": "6 O at 2.34 to 2.49 Å", "spin_on_each_atom": {"HSE06": 0.003, "DD-PBE0": 0.003, "r²SCAN": 0.003, "PBEsol": 0.005}, "spin_in_its_sphere_in_HSE06": {"s": 0.001, "d": 0.001}, "isotropic_a_MHz": {"HSE06": -1.64, "DD-PBE0": -1.61, "r²SCAN": -1.71, "PBEsol": -2.48}, "axial_b_MHz": {"HSE06": -0.14, "DD-PBE0": -0.14, "r²SCAN": -0.14, "PBEsol": -0.15}, "principal_values_in_HSE06_MHz": [-1.92, -1.54, -1.45], "axis_of_b_in_HSE06": "0.67 0.74 -0.06", "quadrupole_coupling_eQVzz/h_MHz": {"HSE06": -4.4, "DD-PBE0": -4.39, "r²SCAN": -4.36, "PBEsol": -4.16}, "η_in_HSE06": 0.14}, {"nucleus": "¹⁷O", "count": 1, "place_Å": "-2.65 -2.75 -1.10", "from_the_nearest_atom_with_the_most_spin_Å": 2.44, "neighbours": "3 Y at 2.23 to 2.31 Å and 1 Ge at 2.44 Å", "spin_on_each_atom": {"HSE06": 0.123, "DD-PBE0": 0.123, "r²SCAN": 0.125, "PBEsol": 0.126}, "spin_in_its_sphere_in_HSE06": {"s": 0.01, "p": 0.096}, "isotropic_a_MHz": {"HSE06": -81.2, "DD-PBE0": -82.1, "r²SCAN": -85.5, "PBEsol": -69.2}, "core's_part_of_a_in_HSE06_MHz": 14.7, "axial_b_MHz": {"HSE06": -18.3, "DD-PBE0": -18.5, "r²SCAN": -18.8, "PBEsol": -17.5}, "principal_values_in_HSE06_MHz": [-118, -62.9, -62.8], "axis_of_b_in_HSE06": "0.48 0.71 0.52", "quadrupole_coupling_eQVzz/h_MHz": {"HSE06": -2.5, "DD-PBE0": -2.49, "r²SCAN": -2.57, "PBEsol": -2.59}, "η_in_HSE06": 0.25}, {"nucleus": "¹⁷O", "count": 1, "place_Å": "-0.37 -0.05 1.38", "from_the_nearest_atom_with_the_most_spin_Å": 1.92, "neighbours": "1 Ge at 1.92 Å, 2 Y at 2.29 to 2.31 Å and 1 Ca at 2.42 Å", "spin_on_each_atom": {"HSE06": 0.1, "DD-PBE0": 0.101, "r²SCAN": 0.1, "PBEsol": 0.101}, "spin_in_its_sphere_in_HSE06": {"s": 0.006, "p": 0.079}, "isotropic_a_MHz": {"HSE06": -51.5, "DD-PBE0": -52.1, "r²SCAN": -54.4, "PBEsol": -46.2}, "core's_part_of_a_in_HSE06_MHz": 12.7, "axial_b_MHz": {"HSE06": -16.1, "DD-PBE0": -16.2, "r²SCAN": -16.0, "PBEsol": -14.9}, "principal_values_in_HSE06_MHz": [-83.7, -35.5, -35.3], "axis_of_b_in_HSE06": "0.73 0.39 0.56", "quadrupole_coupling_eQVzz/h_MHz": {"HSE06": -4.0, "DD-PBE0": -4.01, "r²SCAN": -3.94, "PBEsol": -3.77}, "η_in_HSE06": 0.09}, {"nucleus": "¹⁷O", "count": 1, "place_Å": "-0.07 -0.56 -1.32", "from_the_nearest_atom_with_the_most_spin_Å": 1.84, "neighbours": "1 Ge at 1.84 Å, 2 Y at 2.30 to 2.48 Å and 1 Ca at 2.49 Å", "spin_on_each_atom": {"HSE06": 0.088, "DD-PBE0": 0.088, "r²SCAN": 0.086, "PBEsol": 0.09}, "spin_in_its_sphere_in_HSE06": {"s": 0.006, "p": 0.069}, "isotropic_a_MHz": {"HSE06": -50.3, "DD-PBE0": -50.8, "r²SCAN": -51.5, "PBEsol": -48.4}, "core's_part_of_a_in_HSE06_MHz": 11.1, "axial_b_MHz": {"HSE06": -14.5, "DD-PBE0": -14.7, "r²SCAN": -14.2, "PBEsol": -13.5}, "principal_values_in_HSE06_MHz": [-79.4, -35.9, -35.6], "axis_of_b_in_HSE06": "0.82 0.24 -0.52", "quadrupole_coupling_eQVzz/h_MHz": {"HSE06": -5.24, "DD-PBE0": -5.24, "r²SCAN": -5.1, "PBEsol": -4.85}, "η_in_HSE06": 0.13}, {"nucleus": "¹⁷O", "count": 1, "place_Å": "-0.34 -2.67 0.85", "from_the_nearest_atom_with_the_most_spin_Å": 1.86, "neighbours": "1 Ge at 1.86 Å and 3 Y at 2.31 to 2.41 Å", "spin_on_each_atom": {"HSE06": 0.077, "DD-PBE0": 0.078, "r²SCAN": 0.077, "PBEsol": 0.081}, "spin_in_its_sphere_in_HSE06": {"s": 0.006, "p": 0.062}, "isotropic_a_MHz": {"HSE06": -47.0, "DD-PBE0": -47.5, "r²SCAN": -47.2, "PBEsol": -44.6}, "core's_part_of_a_in_HSE06_MHz": 9.98, "axial_b_MHz": {"HSE06": -13.1, "DD-PBE0": -13.2, "r²SCAN": -13.1, "PBEsol": -12.6}, "principal_values_in_HSE06_MHz": [-73.3, -34.0, -33.7], "axis_of_b_in_HSE06": "0.76 -0.56 0.32", "quadrupole_coupling_eQVzz/h_MHz": {"HSE06": -4.43, "DD-PBE0": -4.43, "r²SCAN": -4.28, "PBEsol": -4.15}, "η_in_HSE06": 0.34}, {"nucleus": "¹⁷O", "count": 1, "place_Å": "-3.38 -0.14 1.49", "from_the_nearest_atom_with_the_most_spin_Å": 2.86, "neighbours": "3 Y at 2.14 to 2.21 Å", "spin_on_each_atom": {"HSE06": 0.06, "DD-PBE0": 0.06, "r²SCAN": 0.061, "PBEsol": 0.062}, "spin_in_its_sphere_in_HSE06": {"s": 0.004, "p": 0.039}, "isotropic_a_MHz": {"HSE06": -33.1, "DD-PBE0": -33.5, "r²SCAN": -36.4, "PBEsol": -28.0}, "core's_part_of_a_in_HSE06_MHz": 5.95, "axial_b_MHz": {"HSE06": -7.74, "DD-PBE0": -7.79, "r²SCAN": -8.1, "PBEsol": -7.58}, "principal_values_in_HSE06_MHz": [-48.6, -25.5, -25.2], "axis_of_b_in_HSE06": "0.66 -0.46 -0.60", "quadrupole_coupling_eQVzz/h_MHz": {"HSE06": -1.66, "DD-PBE0": -1.67, "r²SCAN": -1.81, "PBEsol": -1.82}, "η_in_HSE06": 0.53}, {"nucleus": "⁸⁹Y", "count": 1, "place_Å": "1.12 -1.52 -3.04", "from_the_nearest_atom_with_the_most_spin_Å": 3.84, "neighbours": "6 O at 2.24 to 2.32 Å", "spin_on_each_atom": {"HSE06": 0.005, "DD-PBE0": 0.005, "r²SCAN": 0.006, "PBEsol": 0.007}, "spin_in_its_sphere_in_HSE06": {"s": 0.001, "p": 0.003, "d": 0.004, "f": 0.001}, "isotropic_a_MHz": {"HSE06": -5.02, "DD-PBE0": -5.0, "r²SCAN": -5.43, "PBEsol": -6.46}, "axial_b_MHz": {"HSE06": -0.52, "DD-PBE0": -0.52, "r²SCAN": -0.57, "PBEsol": -0.6}, "principal_values_in_HSE06_MHz": [-6.06, -4.51, -4.48], "axis_of_b_in_HSE06": "-0.28 0.66 0.70"}], "agreement_between_methods": {"about": "Each is against HSE06. The overlap is 1 − Σ|s − s′|/Σ(|s| + |s′|) over all atoms, and is 1 where their spins are the same. The counts and the mean are over the shells above that have a principal value of 5 MHz or more in HSE06, and the mean is of the changes' sizes, in the principal value whose axis lies nearest to that of HSE06's largest. DD-PBE0 has nearly HSE06's share of exact exchange in this host, so their agreement is little test.", "DD-PBE0": {"overlap_of_the_atoms'_spins": 1.0, "shells_with_the_same_sign_of_a": "7 of 7", "same_strongest_shell": true, "mean_change_in_the_largest_principal_value_percent": 1}, "r²SCAN": {"overlap_of_the_atoms'_spins": 0.99, "shells_with_the_same_sign_of_a": "7 of 7", "same_strongest_shell": true, "mean_change_in_the_largest_principal_value_percent": 4}, "PBEsol": {"overlap_of_the_atoms'_spins": 0.95, "shells_with_the_same_sign_of_a": "7 of 7", "same_strongest_shell": true, "mean_change_in_the_largest_principal_value_percent": 11}}, "host_crystal": {"space_group": "Ia-3", "primitive_cell_Å": ["5.3045 5.3045 5.3045", "5.3045 -5.3045 -5.3045", "-5.3045 5.3045 -5.3045"], "supercell_matrix": [[-1, 1, 0], [0, -1, 1], [1, 2, 1]], "nearest_image_Å": 15}, "run_times": ["a rough start in PBEsol or PBEsol+U, an HSE06 relaxation, and the couplings in HSE06 and then in the three other methods, in VASP (160 atoms): 5,399 s on 32 vCPUs (AMD EPYC)."]}